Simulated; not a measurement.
{"formula": "ZnPaF6", "space_group": "Fm-3m", "property": "orbital make-up of the electronic states", "method": {"name": "r²SCAN, with Löwdin's projections of the states", "program": "our DFT code", "known_error": "In our tests on 61 crystals, our DFT code and VASP agreed within 0.05 eV on a centre and 1 point on a share nine times in ten, but another choice of orbitals often changes a share by 10 to 60% of itself, and typically moves a centre by 0.1 eV, or by 0.3 for an early metal's d and 0.7 for a metal's p."}, "notes": ["Our DFT code projects the states on free atoms' orbitals, made orthogonal by Löwdin's method, and our own script averages over energy, so counts and shares are approximate.", "A shell's centre is the mean energy of the middle 80% of its filled states, over all its element's atoms, and its marks are the means around their 10% and 90% points. Its count includes its share of the bonds, so a formally empty shell has one too.", "What a shell has below the lowest energy that is counted, as in the 2s bands of N, O and F, is left out, so its count can be short.", "In our tests against measurement (in arXiv:1505.05245 and arXiv:2007.11150), r²SCAN put the d states of Zn and Cd 1.6 to 3.2 eV too high.", "Energies are from the valence-band top, and states are counted down to −12 eV, or −17 for Zn 3d. A shell may have gaps between its marks, so its centre is a mean and needn't be a level. Weight in a distant band can pull a mark far out, and the centre too.", "In reality the 5f states of Pa are much changed by spin–orbit coupling and by correlation, which are left out, so their figures are only a rough guide.", "The shares of the highest filled and the lowest empty state are means over any states that are degenerate with them. Those within 0.3 eV can differ, since a flatter band nearby can outweigh that state.", "The rest of the states lies in shells that aren't named, such as most elements' outer s, or in no orbital, as between the atoms. Most metals' empty p shells aren't projected on, so their neighbours' counts and shares take in part of that weight.", "The d shell of Pa is wide enough to take in part of the neighbours' states, so its weight in the filled states can be too high.", "The remaining notes are on the crystal's structure and ground state.", "Few compounds of Pa have been made, so a missing competing phase is likelier than usual.", "A partly filled 5f shell has several states in r²SCAN, and a calculation can end in one that is up to 0.1 eV per atom above the lowest, with another gap and another ranking of the magnetic orders.", "r²SCAN puts the filled 5f levels of protactinium too high and the empty ones too low, so the real gap may be much wider than r²SCAN's, as it was by 1.5 to 2 eV in our tests of three dioxides.", "With spin–orbit coupling a gap in r²SCAN is usually too narrow, so it needn't be nearer the real one than the gap without.", "r²SCAN can choose the wrong magnetic order, or give one to a crystal that really has none."], "caution": "The crystal's structure or ground state is in some doubt; see the notes after the results.", "structure": {"cell": {"a": 8.436}, "sites": [["Zn", "4a", 0, 0, 0], ["Pa", "4b", 0.5, 0.5, 0.5], ["F", "24e", 0.2393, 0, 0]], "relaxed_in": "r²SCAN", "starting_structure": "a calculated one from the Alexandria database"}, "values": {"filled_shells": {"Zn 3d": {"electrons_per_atom": 9.9, "centre_eV": -6.77, "lower_mark_eV": -8.4, "upper_mark_eV": -4.8}, "Pa 6d": {"electrons_per_atom": 1.1, "centre_eV": -7.18, "lower_mark_eV": -8.9, "upper_mark_eV": -6.2}, "Pa 5f": {"electrons_per_atom": 1.7, "centre_eV": -2.43, "lower_mark_eV": -7.3, "upper_mark_eV": 0.0}, "F 2p": {"electrons_per_atom": 5.5, "centre_eV": -6.62, "lower_mark_eV": -8.4, "upper_mark_eV": -5.5}}, "shares_within_0.3_eV_of_the_valence_band_top_percent": {"Pa 5f": 100}, "shares_within_0.3_eV_of_the_conduction_band_bottom_percent": {"Pa 5f": 91, "F 2p": 4, "the rest": 4}, "shares_of_the_highest_filled_state_percent": {"Pa 5f": 100}, "shares_of_the_lowest_empty_state_percent": {"Pa 5f": 87, "F 2p": 3, "the rest": 10}, "other_spins_edge_below_the_valence_band_top_eV": 4.41, "other_spins_edge_above_the_conduction_band_bottom_eV": 0.32, "top_and_bottom_have_opposite_spins": false}, "ground_state": {"method": "r²SCAN", "program": "our DFT code", "energy_above_hull_meV_per_atom": 54, "magnetic_order": "ferromagnetic", "kind_of_order_is_decided_in_this_method": false}, "notes_on_the_results": {"notes": ["The remaining notes are on the crystal's structure and ground state.", "The ground state's moments on protactinium are the spins alone, without the orbital moments that spin–orbit coupling brings. The real moments on protactinium, and their order, may be quite different, or they may vanish.", "The magnetic order is undecided, since the lowest states are too close to rank with confidence.", "The gap depends on the order: in r²SCAN and on the same k-points, another state, with opposed spins and no net moment, has a gap that is 0.08 eV wider."]}, "run_times": {"this_property": ["Our DFT code, r²SCAN single point with density of states (8 atoms, 5×5×5 k-mesh, 12×12×12 k-mesh for the density of states, spin-polarised): 6 s on 16 vCPUs (AMD EPYC)."]}}